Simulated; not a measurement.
{"formula": "Rb5AsS4Cl2", "space_group": "Amm2", "property": "Bader charges", "method": {"name": "r²SCAN+rVV10, with Bader's analysis of the density", "program": "our DFT code", "known_error": "In our tests on over 100 crystals, our DFT code's and VASP's mean charges of an element differed by 0.01 e in the median, and by about 0.3 e at most, in perchlorates, where our DFT code's match a calculation with all the electrons."}, "notes": ["A Bader charge is not an oxidation state: in a salt it's usually smaller, and in an alloy it also counts how the atoms share the space.", "Our own script averages the atoms' charges, and gives any maximum of the density on a bond between two like atoms of a non-metal or metalloid to those atoms.", "The remaining notes are on the crystal's structure and ground state.", "The gap in r²SCAN+rVV10 is typically 20 to 30% too narrow, by our tests."], "structure": {"cell": {"a": 9.797, "b": 10.742, "c": 7.751}, "sites": [["Rb", "2a", 0, 0, 0], ["Rb", "8f", 0.2604, 0.1902, 0.4889], ["As", "2b", 0.5, 0, 0.9613], ["S", "4c", 0.3182, 0, 0.1237], ["S", "4e", 0.5, 0.1616, 0.7937], ["Cl", "4d", 0, 0.2381, 0.7409]], "relaxed_in": "r²SCAN+rVV10", "starting_structure": "a calculated one from the Alexandria database"}, "values": {"mean_charges_e": {"Rb": 0.84, "As": 1.24, "S": -0.92, "Cl": -0.86}, "mean_basin_volumes_Å3": {"Rb": 28.7, "As": 14.5, "S": 36.9, "Cl": 37.6}}, "ground_state": {"method": "r²SCAN+rVV10", "program": "our DFT code", "energy_above_hull_meV_per_atom": 67, "magnetic_order": "none"}, "notes_on_the_results": {"notes": ["The basins leave out 7% of the cell, where the density is under 0.001 electrons per bohr³."]}, "run_times": {"this_property": ["Our DFT code, r²SCAN+rVV10 single point with Bader charges (12 atoms, 96 k-points): 73 s on 4 vCPUs (Intel Xeon)."]}}